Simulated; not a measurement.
{"series": "Core levels after adsorption of compounds of Mo on bare CoSi₂(111), ending in a Si–Co–Si trilayer", "what_changes": "the ligands", "about": "These values are gathered from the members' own records, and the series may have further members that aren't given here. A pair of members is compared in the methods that have both. The methods disagree on it if two put it in opposite orders, each by more than any stated margin, and it's otherwise too close to tell if one is within that margin. Signs are counted likewise. A percentage is null where the mean size is within the margin. Agreement between methods doesn't show that they're right.", "quantities": [{"quantity": "Mo 3d5/2 binding energy from the Fermi level, in eV", "methods_and_checks": ["Plane-wave PAW DFT in VASP 6.6.1, as the difference of total energies with and without a core hole, corrected on a surface for the hole's periodic images. Each functional takes the same structure, which r²SCAN+rVV10 in our DFT code relaxed, mostly from a learned potential's proposal. Each element's binding energies are tied to one measured line, so the functionals' agreement on their size shows little, and it's their changes between members that test them. The runs have a frozen core, and on our test molecules r²SCAN's 2p shifts of Al, Si, P and S were on average 6 to 7% larger than all-electron PySCF's, by up to 0.6 eV, and some metals' were off by as large a share or more. A small shift whose initial- and final-state parts nearly cancel can be off by a larger one. A member with unlike atoms of an element gives the sort that its note names. Unless the quantity names an element, that atom can be of another element from one member to the next, as the one that binds comes first. Outside metals each face has its own zero, its vacuum level, so a change of binding energy between faces includes that of their potentials, and spectra wouldn't show it as it stands. Members can differ in their site and coverage, and their own records have the known errors."], "members": [{"member": "MoO2Cl2", "note": "3d5/2 of Mo in MoO2Cl2, bonded to 2 O and 2 Cl, and to 3 Co and 2 Si of the surface; its own record has a doubt; its sort is unchecked against measurements", "r²SCAN": 228.58, "RPBE": 228.48, "PBEsol": 228.47}, {"member": "MoOCl4", "note": "3d5/2 of Mo in MoOCl4, bonded to O and 4 Cl, and to Si and Co of the surface; its own record has a doubt; its sort is unchecked against measurements", "r²SCAN": 228.46, "RPBE": 228.39, "PBEsol": 228.4}, {"member": "MoCl5", "note": "3d5/2 of Mo in MoCl5, bonded to 5 Cl, and to Si and Co of the surface; its own record has a doubt; its sort is unchecked against measurements", "r²SCAN": 228.4, "RPBE": 228.22, "PBEsol": 228.17}, {"member": "MoF6", "note": "3d5/2 of Mo in MoF6, bonded to 6 F; its own record has a doubt; its sort is unchecked against measurements", "r²SCAN": 229.25, "RPBE": 229.28, "PBEsol": 229.3}, {"member": "Mo(CO)6", "note": "", "r²SCAN": 228.08, "RPBE": 228.09, "PBEsol": 228.05}], "agreement": {"margin": 0.1, "all methods": {"on_each_member's_sign": {"agree": 5, "disagree": 0}, "on_each_pair's_order": {"agree": 8, "disagree": 0, "too_close_to_tell": 2}}, "RPBE against r²SCAN": {"on_each_member's_sign": {"agree": 5, "disagree": 0}, "on_each_pair's_order": {"agree": 8, "disagree": 0, "too_close_to_tell": 2}, "mean_difference": -0.062, "mean_absolute_difference_as_percent_of_the_mean_size": 0.0, "mean_absolute_difference_in_changes_between_members_as_percent_of_their_mean_size": 21.0}, "PBEsol against r²SCAN": {"on_each_member's_sign": {"agree": 5, "disagree": 0}, "on_each_pair's_order": {"agree": 8, "disagree": 0, "too_close_to_tell": 2}, "mean_difference": -0.076, "mean_absolute_difference_as_percent_of_the_mean_size": 0.0, "mean_absolute_difference_in_changes_between_members_as_percent_of_their_mean_size": 25.4}}}, {"quantity": "shift of the named atom's line from the free molecule's, in eV", "methods_and_checks": ["Plane-wave PAW DFT in VASP 6.6.1, as the difference of total energies with and without a core hole, corrected on a surface for the hole's periodic images. Each functional takes the same structure, which r²SCAN+rVV10 in our DFT code relaxed, mostly from a learned potential's proposal. Each element's binding energies are tied to one measured line, so the functionals' agreement on their size shows little, and it's their changes between members that test them. The runs have a frozen core, and on our test molecules r²SCAN's 2p shifts of Al, Si, P and S were on average 6 to 7% larger than all-electron PySCF's, by up to 0.6 eV, and some metals' were off by as large a share or more. A small shift whose initial- and final-state parts nearly cancel can be off by a larger one. A member with unlike atoms of an element gives the sort that its note names. Unless the quantity names an element, that atom can be of another element from one member to the next, as the one that binds comes first. Outside metals each face has its own zero, its vacuum level, so a change of binding energy between faces includes that of their potentials, and spectra wouldn't show it as it stands. Members can differ in their site and coverage, and their own records have the known errors."], "members": [{"member": "MoO2Cl2", "note": "3d5/2 of Mo in MoO2Cl2, bonded to 2 O and 2 Cl, and to 3 Co and 2 Si of the surface; counted from free MoO2Cl2's Mo bonded to 2 O and 2 Cl; its own record has a doubt; its sort is unchecked against measurements", "r²SCAN": -5.75, "RPBE": -5.61, "PBEsol": -5.47}, {"member": "MoOCl4", "note": "3d5/2 of Mo in MoOCl4, bonded to O and 4 Cl, and to Si and Co of the surface; counted from free MoOCl4's Mo bonded to O and 4 Cl; its own record has a doubt; its sort is unchecked against measurements", "r²SCAN": -6.33, "RPBE": -6.11, "PBEsol": -5.93}, {"member": "MoF6", "note": "3d5/2 of Mo in MoF6, bonded to 6 F; counted from free MoF6's Mo bonded to 6 F; its own record has a doubt; its sort is unchecked against measurements", "r²SCAN": -9.13, "RPBE": -8.59, "PBEsol": -8.41}, {"member": "Mo(CO)6", "note": "", "r²SCAN": -1.48, "RPBE": -1.56, "PBEsol": -1.54}], "agreement": {"margin": 0.1, "all methods": {"on_each_member's_sign": {"agree": 4, "disagree": 0}, "on_each_pair's_order": {"agree": 6, "disagree": 0}}, "RPBE against r²SCAN": {"on_each_member's_sign": {"agree": 4, "disagree": 0}, "on_each_pair's_order": {"agree": 6, "disagree": 0}, "mean_difference": 0.205, "mean_absolute_difference_as_percent_of_the_mean_size": 4.3, "mean_absolute_difference_in_changes_between_members_as_percent_of_their_mean_size": 8.2}, "PBEsol against r²SCAN": {"on_each_member's_sign": {"agree": 4, "disagree": 0}, "on_each_pair's_order": {"agree": 6, "disagree": 0}, "mean_difference": 0.335, "mean_absolute_difference_as_percent_of_the_mean_size": 6.4, "mean_absolute_difference_in_changes_between_members_as_percent_of_their_mean_size": 10.5}}}, {"quantity": "Cl 2p3/2 binding energy from the Fermi level, in eV", "methods_and_checks": ["Plane-wave PAW DFT in VASP 6.6.1, as the difference of total energies with and without a core hole, corrected on a surface for the hole's periodic images. Each functional takes the same structure, which r²SCAN+rVV10 in our DFT code relaxed, mostly from a learned potential's proposal. Each element's binding energies are tied to one measured line, so the functionals' agreement on their size shows little, and it's their changes between members that test them. The runs have a frozen core, and on our test molecules r²SCAN's 2p shifts of Al, Si, P and S were on average 6 to 7% larger than all-electron PySCF's, by up to 0.6 eV, and some metals' were off by as large a share or more. A small shift whose initial- and final-state parts nearly cancel can be off by a larger one. A member with unlike atoms of an element gives the sort that its note names. Unless the quantity names an element, that atom can be of another element from one member to the next, as the one that binds comes first. Outside metals each face has its own zero, its vacuum level, so a change of binding energy between faces includes that of their potentials, and spectra wouldn't show it as it stands. Members can differ in their site and coverage, and their own records have the known errors."], "members": [{"member": "MoO2Cl2", "note": "2p3/2 of Cl in MoO2Cl2, bonded to Mo, and to Si of the surface; its own record has a doubt; its sort is unchecked against measurements", "r²SCAN": 198.39, "RPBE": 198.43, "PBEsol": 198.47}, {"member": "MoOCl4", "note": "2p3/2 of Cl in MoOCl4, bonded to Mo, and to Si and Co of the surface; its own record has a doubt; its sort is unchecked against measurements", "r²SCAN": 198.56, "RPBE": 198.59, "PBEsol": 198.67}, {"member": "MoCl5", "note": "2p3/2 of Cl in MoCl5, bonded to Mo, and to Si and Co of the surface; its sort is unchecked against measurements", "r²SCAN": 198.83, "RPBE": 198.81, "PBEsol": 198.87}], "agreement": {"margin": 0.1, "all methods": {"on_each_member's_sign": {"agree": 3, "disagree": 0}, "on_each_pair's_order": {"agree": 3, "disagree": 0}}, "RPBE against r²SCAN": {"on_each_member's_sign": {"agree": 3, "disagree": 0}, "on_each_pair's_order": {"agree": 3, "disagree": 0}, "mean_difference": 0.0167, "mean_absolute_difference_as_percent_of_the_mean_size": 0.0, "mean_absolute_difference_in_changes_between_members_as_percent_of_their_mean_size": 13.6}, "PBEsol against r²SCAN": {"on_each_member's_sign": {"agree": 3, "disagree": 0}, "on_each_pair's_order": {"agree": 3, "disagree": 0}, "mean_difference": 0.0767, "mean_absolute_difference_as_percent_of_the_mean_size": 0.0, "mean_absolute_difference_in_changes_between_members_as_percent_of_their_mean_size": 15.9}}}, {"quantity": "O 1s binding energy from the Fermi level, in eV", "methods_and_checks": ["Plane-wave PAW DFT in VASP 6.6.1, as the difference of total energies with and without a core hole, corrected on a surface for the hole's periodic images. Each functional takes the same structure, which r²SCAN+rVV10 in our DFT code relaxed, mostly from a learned potential's proposal. Each element's binding energies are tied to one measured line, so the functionals' agreement on their size shows little, and it's their changes between members that test them. The runs have a frozen core, and on our test molecules r²SCAN's 2p shifts of Al, Si, P and S were on average 6 to 7% larger than all-electron PySCF's, by up to 0.6 eV, and some metals' were off by as large a share or more. A small shift whose initial- and final-state parts nearly cancel can be off by a larger one. A member with unlike atoms of an element gives the sort that its note names. Unless the quantity names an element, that atom can be of another element from one member to the next, as the one that binds comes first. Outside metals each face has its own zero, its vacuum level, so a change of binding energy between faces includes that of their potentials, and spectra wouldn't show it as it stands. Members can differ in their site and coverage, and their own records have the known errors."], "members": [{"member": "MoO2Cl2", "note": "1s of O in MoO2Cl2, bonded to Mo, and to Si and Co of the surface; its own record has a doubt; its sort is unchecked against measurements", "r²SCAN": 530.33, "RPBE": 530.37, "PBEsol": 530.58}, {"member": "MoOCl4", "note": "1s of O in MoOCl4, bonded to Mo, and to Si of the surface; its own record has a doubt; its sort is unchecked against measurements", "r²SCAN": 529.85, "RPBE": 529.97, "PBEsol": 530.2}, {"member": "Mo(CO)6", "note": "", "r²SCAN": 531.53, "RPBE": 531.53, "PBEsol": 531.68}], "agreement": {"margin": 0.1, "all methods": {"on_each_member's_sign": {"agree": 3, "disagree": 0}, "on_each_pair's_order": {"agree": 3, "disagree": 0}}, "RPBE against r²SCAN": {"on_each_member's_sign": {"agree": 3, "disagree": 0}, "on_each_pair's_order": {"agree": 3, "disagree": 0}, "mean_difference": 0.0533, "mean_absolute_difference_as_percent_of_the_mean_size": 0.0, "mean_absolute_difference_in_changes_between_members_as_percent_of_their_mean_size": 7.1}, "PBEsol against r²SCAN": {"on_each_member's_sign": {"agree": 3, "disagree": 0}, "on_each_pair's_order": {"agree": 3, "disagree": 0}, "mean_difference": 0.25, "mean_absolute_difference_as_percent_of_the_mean_size": 0.0, "mean_absolute_difference_in_changes_between_members_as_percent_of_their_mean_size": 11.9}}}, {"quantity": "shift from the substrate's own line, of a surface atom that the species has changed, in eV", "methods_and_checks": ["Plane-wave PAW DFT in VASP 6.6.1, as the difference of total energies with and without a core hole, corrected on a surface for the hole's periodic images. Each functional takes the same structure, which r²SCAN+rVV10 in our DFT code relaxed, mostly from a learned potential's proposal. Each element's binding energies are tied to one measured line, so the functionals' agreement on their size shows little, and it's their changes between members that test them. The runs have a frozen core, and on our test molecules r²SCAN's 2p shifts of Al, Si, P and S were on average 6 to 7% larger than all-electron PySCF's, by up to 0.6 eV, and some metals' were off by as large a share or more. A small shift whose initial- and final-state parts nearly cancel can be off by a larger one. A member with unlike atoms of an element gives the sort that its note names. Unless the quantity names an element, that atom can be of another element from one member to the next, as the one that binds comes first. Outside metals each face has its own zero, its vacuum level, so a change of binding energy between faces includes that of their potentials, and spectra wouldn't show it as it stands. Members can differ in their site and coverage, and their own records have the known errors."], "members": [{"member": "MoO2Cl2", "note": "2p3/2 of surface Co bonded to 6 Si, and to O and Mo of the species; its own record has a doubt; its sort is unchecked against measurements", "r²SCAN": -0.06, "RPBE": -0.08, "PBEsol": -0.06}, {"member": "MoOCl4", "note": "2p3/2 of surface Si bonded to 3 Co and 2 Si, and to Cl of the species; its own record has a doubt; its sort is unchecked against measurements", "r²SCAN": 0.14, "RPBE": 0.1, "PBEsol": 0.11}, {"member": "MoCl5", "note": "2p3/2 of surface Si bonded to 3 Co and 2 Si, and to Cl of the species; its sort is unchecked against measurements", "r²SCAN": -0.24, "RPBE": -0.25, "PBEsol": -0.21}, {"member": "MoF6", "note": "2p3/2 of surface Si bonded to 3 Co and 2 Si, and to F of the species; its own record has a doubt; its sort is unchecked against measurements", "r²SCAN": 0.76, "RPBE": 0.7, "PBEsol": 0.69}, {"member": "Mo(CO)6", "note": "2p3/2 of surface Si bonded to 3 Co and 3 Si, and to O of the species; its own record has a doubt; its sort is unchecked against measurements", "r²SCAN": 0.26, "RPBE": 0.22, "PBEsol": 0.23}], "agreement": {"margin": 0.1, "all methods": {"on_each_member's_sign": {"agree": 3, "disagree": 0, "too_close_to_tell": 2}, "on_each_pair's_order": {"agree": 10, "disagree": 0}}, "RPBE against r²SCAN": {"on_each_member's_sign": {"agree": 3, "disagree": 0, "too_close_to_tell": 2}, "on_each_pair's_order": {"agree": 10, "disagree": 0}, "mean_difference": -0.034, "mean_absolute_difference_as_percent_of_the_mean_size": 11.6, "mean_absolute_difference_in_changes_between_members_as_percent_of_their_mean_size": 5.2}, "PBEsol against r²SCAN": {"on_each_member's_sign": {"agree": 4, "disagree": 0, "too_close_to_tell": 1}, "on_each_pair's_order": {"agree": 10, "disagree": 0}, "mean_difference": -0.02, "mean_absolute_difference_as_percent_of_the_mean_size": 11.0, "mean_absolute_difference_in_changes_between_members_as_percent_of_their_mean_size": 9.9}}}]}